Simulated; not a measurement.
{"formula": "Nb4CoP", "space_group": "P4/mcc", "property": "surface energy and work function", "of": {"face": "(1 0 0)", "termination": "half a plane of P, with Nb at 1.02 Å beneath it as cut"}, "method": {"name": "r²SCAN on a slab", "program": "dft", "known_error": "In our r²SCAN tests, work functions were 0.2 eV too low on average and up to 0.7 (37 faces of 16 crystals), and five elements' mean surface energies within 21% of measurement; compounds' are untested."}, "notes": ["The surface stress is rough: in our test on one face of a metal, it went from 0.8 to 1.9 N/m with the mesh and the thickness.", "The cut leaves half of one plane on each side, and a face that ends in a whole plane can have very different values.", "The cut breaks 32.7 Nb–Nb (2.80 to 3.29 Å), 26.1 Nb–P (2.64 Å) and 6.5 P–P (2.50 Å) bonds per nm², for the two new faces together.", "The slab is bare and stoichiometric. A learned potential (PET-OMat) chose its cut and starting positions, from which r²SCAN relaxed it. A reconstruction may have been missed, and no other thickness was tried.", "The remaining notes are on the crystal's structure and ground state.", "r²SCAN puts the magnetic metals Cr, Fe and Co too low in energy beside many of their compounds, so one that has been made can seem unstable, most of all where that element is among its competing phases."], "structure": {"cell": {"a": 6.122, "c": 4.998}, "sites": [["Nb", "8m", 0.1576, 0.3339, 0], ["Co", "2a", 0, 0, 0.25], ["P", "2c", 0.5, 0.5, 0.25]], "relaxed_in": "r²SCAN", "starting_structure": "a measured one from the Crystallography Open Database", "slab": {"atoms": 24, "thickness_A": 12.2, "surface_cell": {"a": 5.0, "b": 6.12, "gamma": 90.0}}}, "values": {"surface_energy_J_per_m2": 2.31, "work_function_eV": 4.2, "tensile_surface_stress_averaged_over_directions_N_per_m": 2.4, "outer_atoms_move_out_from_slab_middle_A": {"P": -0.21}}, "ground_state": {"method": "r²SCAN", "program": "dft", "energy_above_hull_meV_per_atom": 74, "magnetic_order": "none"}, "notes_on_the_results": {"notes": ["Another cut of this face gives 2.51 J/m², as the mean of its two sides."]}, "run_times": {"this_property": ["The learned potential PET-OMat, first guess at the structure, which DFT may not use (12 atoms): 8 s on 4 vCPUs (Intel Xeon).", "The learned potential PET-OMat, screening and relaxations of candidate slabs, 3 runs (at most 112 atoms): from 38 s (1 face) to 1.9 min (13 faces) on 16 vCPUs (Intel Xeon), summing to 3.2 min.", "r²SCAN relaxation in a fixed cell, 5 runs (cell with vacuum): from 23 s (36 atoms, 36 k-points, 5 steps) to 2.0 min (72 atoms, 18 k-points, 7 steps) on 16 vCPUs, summing to 6.5 min.", "r²SCAN single point, 9 runs: from 18 s (12 atoms, 1,053 k-points) to 3.6 min (72 atoms, 45 k-points, cell with vacuum) on 16 vCPUs, summing to 8.2 min.", "Together these used 4.8 vCPU-hours.", "These runs were for 5 cuts of its faces together."]}}